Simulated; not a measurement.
{"formula": "Zn2SnO4", "space_group": "P4_122", "property": "a dopant's or impurity's charge states, levels and formation energy", "of": {"defect": "Ni on Zn's site", "site": ["Zn", "4a", 0, 0.225, 0]}, "series": ["Guests on Zn's site in Zn2SnO4 (P4_122)", "Ni on Zn's site in different crystals"], "results": {"r²SCAN": {"method": {"name": "r²SCAN supercell at one k-point, searched from several starting structures in PBEsol, corrected for its size, and set against HSE06's band edges, with the energies of the states that are stable or nearly so from a larger supercell of 280 atoms", "program": "VASP 6.6.1 for the supercells and the alignment of the band edges, and our DFT code for the host's permittivities, gap in HSE06 and competing phases, with our own scripts for the search, the relaxations and the size correction", "known_error": "As it's run here, against 45 measured levels of 3d metals on a site (19 in Si or Ge), this method was 0.21 eV off on average, or 17% of the gap (101% at worst), and mostly too high, where guessing mid-gap is 24% off. Any that it didn't find in the gap (8) count as at its edge. That missed our pass mark, since it often mistook the change from one guest to another. As it's run here, 30 levels of 3d metals were 0.19 eV from measured ones on average, or 22% of their mean depth, and mostly too high. Any that it didn't find in the gap (1) count as at its edge. The tests of the method as it's run here weren't blind: the calculation, and our rules for which values count, were refined after results on those cases had been seen, though nothing was fitted to them. With earlier builds and no larger supercell, a blind test passed our mark on 28 levels of Ti to Cu, nearly all in tetrahedral semiconductors, whose depths were 0.18 eV from measured ones on average (21% of the mean depth), though both in gaps of over 3.5 eV were 0.8 eV too high. Formation energies were checked only for 8 interstitial 3d metals in Si, and were 0.43 eV (16%) from measured ones on average, and mostly too low.", "formation_energies": "They are VASP's, all lowered by 0.04 eV, which is our DFT code's difference from it on single points at a charge of 0, each with its own elements. That is because VASP's PAW files here are lighter."}, "values": {"host_band_gap_in_HSE06_eV": 3.27, "stable_charges": [2, 1, 0], "further_charges_may_be_stable": true, "transition_levels": [{"charges": "+2/+1", "above_valence_band_eV": 0.97, "below_conduction_band_eV": 2.3}, {"charges": "+1/0", "above_valence_band_eV": 1.45, "below_conduction_band_eV": 1.82}], "formation_energy_with_fermi_level_at_valence_band_top_eV": {"+2": -2.48, "+1": -1.51, "0": -0.06}, "formation_energy_with_fermi_level_in_mid_gap_eV": null, "growth_for_these_energies": {"favours_the_defect": "most", "chemical_potentials_from_elements_at_0_K_eV": {"Ni": -1.42, "Zn": -2.18}, "in_equilibrium_with": ["the phases into which the crystal would decompose, in its place", "solid ZnNiSnO₄ (structure by analogy)", "solid ZnO from the Materials Project", "solid SnO₂ from the Materials Project"]}, "unpaired_electrons": {"+2": 0, "+1": 1, "0": 2}, "capture_of_a_carrier": {"charge_before": 1, "captures": "electron", "zero_phonon_line_eV": 1.82, "relaxation_energy_eV": 0.97, "mean_phonon_energy_meV": 64, "huang_rhys_factor": 15.2, "classical_barrier_to_nonradiative_capture_eV": 0.19, "emission_peak_if_radiative_eV": 0.85, "emission_width_at_300_K_eV": 0.64}}, "bader_charges": {"method": "Bader's partition of r²SCAN's density in our DFT code, on VASP's structures and spins, in units of e. They are usually much smaller than formal charges.", "by_the_cell's_charge": {"+2": {"guest": 1.54, "atom_that_it_replaces": 1.35, "nearest_neighbours": [{"element": "O", "count": 6, "mean_charge": -1.15, "in_the_perfect_crystal": -1.31}]}, "+1": {"guest": 1.44, "atom_that_it_replaces": 1.35, "nearest_neighbours": [{"element": "O", "count": 6, "mean_charge": -1.22, "in_the_perfect_crystal": -1.31}]}, "0": {"guest": 1.28, "atom_that_it_replaces": 1.35, "nearest_neighbours": [{"element": "O", "count": 6, "mean_charge": -1.29, "in_the_perfect_crystal": -1.31}]}}}, "second_code": {"method": "Our DFT code repeated the stable states in r²SCAN as single points on VASP's structures and spins, with its own PAW files and its own energies of the elements. It then searched each for a lower electronic state, with the spin free and the atoms held. The structures, the band edges, any change in a larger supercell and any hydrogen-like estimate are taken from the first calculation, so those aren't checked.", "levels_above_valence_band": {"(+2/+1)": {"VASP_eV": 0.97, "dft_eV": 1.03, "difference_as_percent_of_the_gap": 1.8}, "(+1/0)": {"VASP_eV": 1.45, "dft_eV": 1.49, "difference_as_percent_of_the_gap": 1.2}}, "search_by_charge": {"+2": "It found no state more than 0.05 eV lower.", "+1": "It found no state more than 0.05 eV lower.", "0": "It found no state more than 0.05 eV lower."}}, "g0w0": {"method": "Our DFT code ran G₀W₀ from r²SCAN, without spin–orbit coupling, on the host's own cell, with a k-mesh of 3×3×2, and on the defect's closed shells, with the supercell's 112 sites and one k-point. A closed shell's quasiparticle gives the level with the atoms held, and our own code corrects that for the cell's size, taking its charge as a point. VASP's energy of the relaxation that follows is added where an electron leaves, and subtracted where one arrives. A level that takes several electrons at once is the mean of its steps. These levels weren't converged in the cell's size or checked against measurements, and a d or f level can depend strongly on the functional from which G₀W₀ starts.", "host's_gap_eV": 3.85, "levels": {"(+2/+1)": {"r²SCAN's_level_as_percent_of_HSE06's_gap": 30, "G₀W₀'s_level_above_its_valence_band_eV": 1.17, "as_percent_of_its_gap": 30, "steps": [{"from_charge": 2, "to_charge": 1, "G₀W₀'s_level_with_the_atoms_held_eV": 2.04, "r²SCAN's_relaxation_energy_eV": 0.88, "change_in_a_larger_supercell_eV": 0.01}]}}}}, "HSE06": {"method": {"name": "HSE06 supercell at one k-point, with the atoms relaxed from where r²SCAN left them after a search in PBEsol, and also from where the other hybrid did, and corrected for its size, with r²SCAN's changes of energy in a larger supercell of 280 atoms", "program": "Our DFT code, after the semilocal runs in VASP 6.6.1, with our own scripts for the search, the relaxations and the size correction", "known_error": "As it's run here, against 45 measured levels of 3d metals on a site (19 in Si or Ge), this method was 0.18 eV off on average, or 16% of the gap (101% at worst), where guessing mid-gap is 24% off. Any that it didn't find in the gap (7) count as at its edge. That missed our pass mark, since it often mistook the change from one guest to another. As it's run here, 30 levels of 3d metals were 0.18 eV from measured ones on average, or 21% of their mean depth. Any that it didn't find in the gap (5) count as at its edge. The tests of the method as it's run here weren't blind: the calculation, and our rules for which values count, were refined after results on those cases had been seen, though nothing was fitted to them."}, "values": {"host_band_gap_eV": 3.31, "stable_charges": [2, 1, 0], "further_charges_may_be_stable": true, "transition_levels": [{"charges": "+2/+1", "above_valence_band_eV": 0.42, "below_conduction_band_eV": 2.89}, {"charges": "+1/0", "above_valence_band_eV": 0.97, "below_conduction_band_eV": 2.34}], "capture_of_a_carrier": {"charge_before": 1, "captures": "electron", "zero_phonon_line_eV": 2.34, "relaxation_energy_eV": 1.24, "mean_phonon_energy_meV": 68, "huang_rhys_factor": 18.3, "classical_barrier_to_nonradiative_capture_eV": 0.24, "emission_peak_if_radiative_eV": 1.09, "emission_width_at_300_K_eV": 0.74}}}, "DD-RSH-CAM": {"method": {"name": "DD-RSH-CAM supercell at one k-point, with the atoms relaxed from where r²SCAN left them after a search in PBEsol, and also from where the other hybrid did, and corrected for its size, with r²SCAN's changes of energy in a larger supercell of 280 atoms", "program": "Our DFT code, after the semilocal runs in VASP 6.6.1, with our own scripts for the search, the relaxations and the size correction", "known_error": "As it's run here, against 42 measured levels of 3d metals on a site (19 in Si or Ge), this method was 0.23 eV off on average, or 19% of the gap (89% at worst), where guessing mid-gap is 24% off. Any that it didn't find in the gap (7) count as at its edge. That missed our pass mark, since it often mistook the change from one guest to another. It gave no value for 3 more. As it's run here, 27 levels of 3d metals were 0.44 eV from measured ones on average, or 51% of their mean depth. We count that as a miss. Any that it didn't find in the gap (7) count as at its edge. It gave no value for 3 more, which may be the harder ones. The tests of the method as it's run here weren't blind: the calculation, and our rules for which values count, were refined after results on those cases had been seen, though nothing was fitted to them."}, "values": {"host_band_gap_eV": 4.78, "stable_charges": [2, 1, 0], "further_charges_may_be_stable": true, "transition_levels": [{"charges": "+2/+1", "above_valence_band_eV": 0.58, "below_conduction_band_eV": 4.2}, {"charges": "+1/0", "above_valence_band_eV": 1.58, "below_conduction_band_eV": 3.2}], "capture_of_a_carrier": {"charge_before": 1, "captures": "electron", "zero_phonon_line_eV": 3.2, "relaxation_energy_eV": 1.01, "mean_phonon_energy_meV": 70, "huang_rhys_factor": 14.4, "classical_barrier_to_nonradiative_capture_eV": 1.19, "emission_peak_if_radiative_eV": 2.19, "emission_width_at_300_K_eV": 0.67}}}}, "agreement": "The functionals r²SCAN, HSE06 and DD-RSH-CAM agree that this defect can turn positive (a donor level), and that it is stable at a charge of +2, +1 and 0. A level counts here however deep it is, and needn't dope the crystal. Further charges may be stable in each. Of the levels that can be compared, (+2/+1) differs most: r²SCAN, HSE06 and DD-RSH-CAM put it 30%, 13% and 12% of the way up their gaps, and differ by 18% of the gap. These results aren't independent: the hybrids start from r²SCAN's structures and spins, or from each other's, and try no other charge, and r²SCAN takes HSE06's band edges. At a charge of +1 their spins differ, with a net moment of 1 μB in r²SCAN, 1 μB in HSE06 and 3 μB in DD-RSH-CAM.", "explaining_quantities": {"about": "These are for the first supercell, and the charges that came out stable, except those whose energy is only an estimate. Each functional relaxes from the last one's structure, and stops once it's predicted to gain under 8 meV more (16 in r²SCAN, after its first step), so distances may be a few hundredths of an Å off its own minimum, or still the last one's. One k-point can split bonds that should be equal, by as much as 6% for a soft centre in a narrow gap, and so a splitting of that size doesn't show a real distortion. A guest's move off its site may be false too. Orbitals are Kohn–Sham ones at the supercell's one k-point, which misses the band edges, and count from that functional's own valence-band top with no correction for the cell's charge, so they aren't transition levels. The nearest atoms needn't all be bonded.", "host_band_edges_on_r²SCAN's_structure_with_the_mean_potentials_aligned": {"r²SCAN": {"valence_band_top_eV": 0.0, "conduction_band_bottom_eV": 2.01}, "HSE06": {"valence_band_top_eV": -0.96, "conduction_band_bottom_eV": 2.31}}, "host_static_permittivity_in_r²SCAN_principal_values": [10.9, 10.9, 10.9], "r²SCAN": {"moments_and_shares": "within VASP's atomic spheres", "nearest_atoms_of_the_replaced_atom_Å": {"O": [2.05, 2.05, 2.11, 2.11, 2.22, 2.22]}, "by_charge": {"+2": {"nearest_atoms_Å": {"O": [1.91, 1.91, 1.92, 1.92, 1.93, 1.94]}, "guest_off_its_site_Å": 0.13, "largest_move_of_a_host_atom_Å": 0.23, "the_cell's_moment_μB": 0, "highest_filled_orbital": {"eV": -0.06, "percent_on_the_guest": 0}, "lowest_empty_orbital": {"eV": 0.81, "percent_on_the_guest": 55}}, "+1": {"nearest_atoms_Å": {"O": [1.93, 1.93, 1.95, 1.98, 2.07, 2.12]}, "guest_off_its_site_Å": 0.13, "largest_move_of_a_host_atom_Å": 0.19, "the_cell's_moment_μB": 1, "moment_on_the_guest_μB": 0.9, "highest_filled_orbital": {"eV": 0.19, "percent_on_the_guest": 39}, "lowest_empty_orbital": {"eV": 0.85, "percent_on_the_guest": 53}}, "0": {"nearest_atoms_Å": {"O": [2.06, 2.06, 2.09, 2.09, 2.13, 2.13]}, "guest_off_its_site_Å": 0.09, "largest_move_of_a_host_atom_Å": 0.05, "the_cell's_moment_μB": 2, "moment_on_the_guest_μB": 1.65, "highest_filled_orbital": {"eV": 0.53, "percent_on_the_guest": 47}, "lowest_empty_orbital": {"eV": 2.73, "percent_on_the_guest": 0}}}}, "HSE06": {"moments_and_shares": "Hirshfeld's and Voronoi's, in our DFT code", "nearest_atoms_of_the_replaced_atom_Å": {"O": [2.05, 2.05, 2.11, 2.11, 2.22, 2.22]}, "by_charge": {"+2": {"nearest_atoms_Å": {"O": [1.89, 1.89, 1.9, 1.9, 1.92, 1.92]}, "guest_off_its_site_Å": 0.13, "largest_move_of_a_host_atom_Å": 0.25, "the_cell's_moment_μB": 0, "highest_filled_orbital": {"eV": -0.04, "percent_on_the_guest": 0}, "lowest_empty_orbital": {"eV": 2.34, "percent_on_the_guest": 50}}, "+1": {"nearest_atoms_Å": {"O": [1.91, 1.92, 1.92, 1.95, 2.07, 2.13]}, "guest_off_its_site_Å": 0.11, "largest_move_of_a_host_atom_Å": 0.21, "the_cell's_moment_μB": 1, "moment_on_the_guest_μB": 0.91, "highest_filled_orbital": {"eV": 0.0, "percent_on_the_guest": 16}, "lowest_empty_orbital": {"eV": 2.45, "percent_on_the_guest": 50}}, "0": {"nearest_atoms_Å": {"O": [2.06, 2.06, 2.09, 2.09, 2.13, 2.13]}, "guest_off_its_site_Å": 0.08, "largest_move_of_a_host_atom_Å": 0.04, "the_cell's_moment_μB": 2, "moment_on_the_guest_μB": 1.71, "highest_filled_orbital": {"eV": 0.29, "percent_on_the_guest": 23}, "lowest_empty_orbital": {"eV": 4.04, "percent_on_the_guest": 0}}}}, "DD-RSH-CAM": {"moments_and_shares": "Hirshfeld's and Voronoi's, in our DFT code", "nearest_atoms_of_the_replaced_atom_Å": {"O": [2.05, 2.05, 2.12, 2.12, 2.22, 2.22]}, "by_charge": {"+2": {"nearest_atoms_Å": {"O": [2.05, 2.05, 2.06, 2.06, 2.12, 2.12]}, "guest_off_its_site_Å": 0.16, "largest_move_of_a_host_atom_Å": 0.25, "the_cell's_moment_μB": 0, "moment_on_the_guest_μB": 1.78, "highest_filled_orbital": {"eV": -0.04, "percent_on_the_guest": 0}, "lowest_empty_orbital": {"eV": 3.43, "percent_on_the_guest": 2}}, "+1": {"nearest_atoms_Å": {"O": [1.96, 1.96, 1.98, 1.98, 2.06, 2.07]}, "guest_off_its_site_Å": 0.06, "largest_move_of_a_host_atom_Å": 0.13, "the_cell's_moment_μB": 3, "moment_on_the_guest_μB": 2.42, "highest_filled_orbital": {"eV": -0.04, "percent_on_the_guest": 0}, "lowest_empty_orbital": {"eV": 5.19, "percent_on_the_guest": 86}}, "0": {"nearest_atoms_Å": {"O": [2.07, 2.07, 2.1, 2.1, 2.14, 2.14]}, "guest_off_its_site_Å": 0.07, "largest_move_of_a_host_atom_Å": 0.03, "the_cell's_moment_μB": 2, "moment_on_the_guest_μB": 1.82, "highest_filled_orbital": {"eV": 0.05, "percent_on_the_guest": 7}, "lowest_empty_orbital": {"eV": 5.53, "percent_on_the_guest": 0}}}}}, "structure": {"host": {"relaxed_in": "r²SCAN", "relaxed_by": "our DFT code", "cell": {"a": 6.133, "c": 8.615}, "sites": [["Zn", "4a", 0, 0.225, 0], ["Zn", "4c", 0.2538, 0.2538, 0.375], ["Sn", "4b", 0.5, 0.2339, 0], ["O", "8d", 0.0103, 0.2554, 0.7561], ["O", "8d", 0.2574, 0.4776, 0.9901]], "starting_structure": "a calculated one from the Alexandria database"}, "defect_in_r²SCAN": {"supercell_vectors_Å": [[6.133, 6.133, -8.615], [6.133, -6.133, -8.615], [-6.133, 6.133, -8.615]], "the_16_nearest_atoms_from_the_guest_by_charge_Å": {"+2": [["O", 1.38, -1.31, -0.01], ["O", -1.39, -1.31, 0.01], ["O", 0.01, 0.04, -1.92], ["O", -0.02, 0.05, 1.92], ["O", 1.41, 1.33, -0.04], ["O", -1.41, 1.33, 0.05], ["Zn", -1.39, -1.52, 2.18], ["Zn", 1.38, -1.52, -2.19], ["Sn", 1.43, 1.57, -2.16], ["Sn", -1.44, 1.57, 2.18], ["Sn", 3.06, -0.07, 0.01], ["Sn", -3.07, -0.07, -0.01], ["O", 2.88, 0.06, -2.05], ["O", -2.88, 0.07, 2.05], ["Zn", 1.52, -3.08, 1.1], ["Zn", -1.52, -3.08, -1.1]], "+1": [["O", -0.02, 0.05, 1.93], ["O", 0.04, 0.07, -1.93], ["O", 1.44, -1.31, -0.02], ["O", -1.45, 1.34, 0.05], ["O", -1.51, -1.42, 0.03], ["O", 1.56, 1.44, -0.08], ["Zn", -1.38, -1.53, 2.12], ["Zn", 1.39, -1.5, -2.16], ["Sn", -1.43, 1.57, 2.15], ["Sn", 1.45, 1.59, -2.15], ["Sn", -3.06, -0.1, -0.02], ["Sn", 3.07, -0.03, 0.01], ["O", -2.9, 0.08, 2.05], ["Zn", 1.53, -3.04, 1.07], ["O", 2.91, 0.08, -2.06], ["Zn", -1.57, 0.07, -3.22]], "0": [["O", -1.53, -1.38, 0.04], ["O", 1.53, -1.38, -0.04], ["O", 0.05, 0.1, -2.08], ["O", -0.05, 0.11, 2.08], ["O", 1.55, 1.45, -0.08], ["O", -1.55, 1.45, 0.09], ["Zn", -1.35, -1.47, 2.13], ["Zn", 1.35, -1.47, -2.13], ["Sn", 1.43, 1.6, -2.16], ["Sn", -1.43, 1.6, 2.16], ["Sn", 3.06, -0.03, 0.01], ["Sn", -3.06, -0.03, -0.01], ["Zn", 1.55, -3.01, 1.07], ["Zn", -1.55, -3.01, -1.07], ["O", -2.92, 0.11, 2.06], ["O", 2.92, 0.11, -2.07]]}}}, "notes": {"on all the methods": ["Charges from +2 to −1 were calculated, in a supercell of 112 atoms whose images lie 12.2 Å apart. There, at one mean-value k-point, away from Γ, VASP relaxed 89 defect structures with PBEsol, and then, with r²SCAN, the best at each charge that the defect held. A relaxation stops, often at its first step in the second functional, once it is predicted to gain under 4 meV more in the first or 8 meV in the second (16 after its first step), and that gain is counted. One that runs out of steps may have up to 50 meV left. The size correction (after Kumagai and Oba) uses a static permittivity of 10.9. Of the structures in PBEsol, 12 began from random distortions on the reported site, at charges of +2, +1 and 0. Where PBEsol left other forms near the best there, the lowest few were relaxed in r²SCAN too. That stage found no clearly lower state that is counted. Each of two sites of Zn had its own search through the charges. The numbers here are for the site Zn1, on which the defect costs least in r²SCAN, to within 0.1 eV, in mid-gap.", "The levels on the other site are only for information, and are from r²SCAN's energies in the first supercell, counted from HSE06's valence-band top. On Zn2 it costs 0.99 eV more in mid-gap, and has (+1/0) at 1.59 eV.", "An electron that might trap itself beside it wasn't sought.", "Only the nearest neighbours are listed, so longer bonds may be left out.", "An element's sites are numbered in the order in which the structure lists them.", "Every value leaves out spin–orbit coupling, which in r²SCAN hardly changes the host's gap.", "The host was relaxed with its symmetry kept. On a coarser k-mesh that both codes took, VASP's gap with the supercell's PAW files differs from our DFT code's in HSE06 by −0.052 eV (−1.6%), and in DD-RSH-CAM by −0.070 eV (−1.5%). The conduction-band bottom is set by our DFT code's gap, so depths below it from VASP's cells would change by as much against VASP's own.", "DD-RSH-CAM's share of exact exchange comes from the electronic permittivity in r²SCAN, and wasn't made self-consistent. Fitted to the screening in the random-phase approximation on r²SCAN's bands, its inverse range is 1.46 Å⁻¹.", "The search can still miss a lower structure. In 91 settled defects of a random sample, twelve further random starting structures at each charge that they held lowered the least energy at some Fermi level by over 0.1 eV in 11, in r²SCAN's first supercell. The median of those falls was 0.4 eV (17% of the gap), and the largest 1.9 eV. Counting unstable charges too, 27 of 424 states fell by over 0.1 eV. This record's values include no such further random structures.", "To scale any error here, 0.1 eV is 3.1% of this crystal's gap in HSE06. The tests and other runs of ours that the methods' notes cite mostly used earlier builds of the programs."], "on r²SCAN": ["Aligned by the mean electrostatic potential, HSE06's valence-band top lies 0.96 eV below r²SCAN's, and its conduction-band bottom 0.30 eV above r²SCAN's, whose gap is 2.01 eV with the supercell's settings. Unless it is said below, a deep level stays put while those edges move, so its depth changes by that edge's shift.", "With r²SCAN, VASP also relaxed the states that are stable or nearly so in a larger supercell, of 280 atoms whose images lie 16.2 Å apart, and corrected them likewise. That changed their energies by −0.02 eV at +2, −0.01 eV at +1 and 0.00 eV at 0. The results include those changes, while the structures and the relaxation that follows a capture are the first cell's. Any other charge takes the change of the nearest one that was repeated. Counting from the valence-band top, the first cell alone gave (+2/+1) at 0.96 eV; (+1/0) at 1.44 eV.", "At a charge of 0, with two unpaired electrons and 84% of the atoms' spin on one Ni, it has 6 O at 2.06 to 2.13 Å, where Zn had 6 O at 2.05 to 2.21 Å. At a charge of +1, with one unpaired electron and 76% of the atoms' spin on one Ni, it has 6 O at 1.93 to 2.12 Å, where Zn had 6 O at 2.05 to 2.21 Å. At a charge of +2, it has 6 O at 1.91 to 1.94 Å, where Zn had 6 O at 2.05 to 2.21 Å.", "These energies put the crystal 7 meV per atom above its competing phases of other formulas, which is within the functional's error, so it is taken as level with them, which narrows the chemical potentials' range or fixes them.", "At a charge of +1 the defect can capture an electron from the conduction-band bottom, which frees 1.82 eV. The atoms then move, by 1.7 amu^½ Å in mass-weighted distance, and give 0.97 eV to phonons, so the emission peaks at 0.85 eV. Of that relaxation, 0.28 eV is the correction for the cell's size, mostly for the ions' polarisation beyond it. The motion and its forces are only those within the cell. By the forces that set off that motion, the phonons' mean energy is 64 meV, and so the Huang–Rhys factor is 15. That makes the band 0.59 eV wide at half its height in the cold, and 0.64 eV at 300 K. The two states' parabolas cross 0.19 eV up, which is the classical barrier to capture without light. Any error in HSE06's gap passes into these energies. Stiff modes rule the phonons' mean energy, so the Huang–Rhys factor is a lower bound. This isn't the light of a transition within Ni's own d or f shells, which wasn't calculated. In our tests of an earlier version of this method in GaN, emission peaks were 0.15 to 0.9 eV too low, or 4 to 26% of its gap.", "Where Ni has a partly filled d or f shell, its levels are less sure, since r²SCAN misplaces such a shell. The search stops at a charge of −1, though the defect may have room for more electrons. So a level may be missing, and the formation energy too high where the Fermi level is high. Runs beyond it were made, but some didn't settle or moved atoms too far out for this cell.", "These numbers aren't settled, and are only for information. In mid-gap the formation energy came out at −0.06 eV.", "O₂ is taken as no richer than at 1000 K and 1 bar, and all else is at 0 K. With the Fermi level less than 1.51 eV above the valence-band top its energy is below zero, so it would form until it had pushed the Fermi level back. When neutral it costs about nothing, so it mixes freely with the host.", "HSE06 often makes so wide a gap too narrow, by a few tenths of an eV or, in the widest, by over 2 eV, so levels may lie further from one edge or both than is given, and one just inside the true gap may be missed. The edges' error also passes into the formation energies of charged states, and of those with a shallow or localised carrier.", "The chemical potentials rest on energies at 0 K in r²SCAN, by our DFT code, of the elements, the host and any competing phases, each relaxed within its symmetry and searched for lower magnetic states in small cells. Those phases were picked from lists of known and predicted crystals by earlier calculations and learned potentials' estimates, so one may have been missed. Unmeasured cells that seem to be only the host with a little of the guest weren't counted.", "The formation energy depends only on the difference between the two chemical potentials, and other pairs may give the same.", "The potentials depend on a compound of which our lists have no measured structure. If it isn't really so stable, the defect would usually cost less."], "on HSE06": ["Our DFT code then relaxed the perfect cell and six of the defect's structures in HSE06, on the same lattice. The perfect cell's atoms moved by up to 0.02 Å, which gained 0.13 eV, and the defect's structures were given the same moves beforehand. The valence-band top and the gap of 3.31 eV are HSE06's by our DFT code for the crystal's own cell, whose atoms were relaxed likewise, but on a k-mesh and with its symmetry kept. That widened the gap by 0.04 eV.", "At each structure's end our DFT code searched for a lower electronic state, with the net spin free. The atoms were held in that search, so it can miss a state that is lower only once they have moved. For the states that count it found none more than 0.03 eV lower.", "At a charge of +2 the defect was also relaxed from the structure and spin that it has in DD-RSH-CAM, which gave no clearly lower state that it holds tightly. At a charge of +1 the defect was also relaxed from the structure and spin that it has in DD-RSH-CAM, which gave no clearly lower state that it holds tightly.", "With r²SCAN, VASP also relaxed the states that are stable or nearly so in a larger supercell, of 280 atoms whose images lie 16.2 Å apart, and corrected them likewise. That changed their energies by −0.02 eV at +2, −0.01 eV at +1 and 0.00 eV at 0. HSE06 wasn't run in that cell, and its energies at those charges are given the same changes. Any other charge takes the change of the nearest one that was repeated.", "As the Fermi level rises through the gap, the defect's charge goes from +2 to +1, then 0. (+2/+1) lies 0.42 eV above the valence-band top and 2.89 eV below the conduction-band bottom. (+1/0) lies 0.97 eV above the valence-band top and 2.34 eV below the conduction-band bottom. No negative state was found to be stable in the gap.", "Counting from the valence-band top, the study from r²SCAN's energies, in HSE06's gap of 3.27 eV on r²SCAN's structure, has (+2/+1) at 0.97 eV; (+1/0) at 1.45 eV.", "At a charge of 0, with two unpaired electrons and 86% of the atoms' spin on one Ni, it has 6 O at 2.06 to 2.13 Å, where Zn had 6 O at 2.05 to 2.21 Å. At a charge of +1, with one unpaired electron and 77% of the atoms' spin on one Ni, it has 6 O at 1.91 to 2.13 Å, where Zn had 6 O at 2.05 to 2.21 Å. At a charge of +2, it has 6 O at 1.89 to 1.92 Å, where Zn had 6 O at 2.05 to 2.21 Å.", "The defect's own relaxation in HSE06 gained 0.06 eV at +2, 0.03 eV at +1 and 0.01 eV at 0.", "At a charge of +1 the defect can capture an electron from the conduction-band bottom, which frees 2.34 eV. The atoms then move, by 1.9 amu^½ Å in mass-weighted distance, and give 1.24 eV to phonons, so the emission peaks at 1.09 eV. Of that relaxation, 0.29 eV is the correction for the cell's size, mostly for the ions' polarisation beyond it. The motion and its forces are only those within the cell. By the forces that set off that motion, the phonons' mean energy is 68 meV, and so the Huang–Rhys factor is 18. That makes the band 0.68 eV wide at half its height in the cold, and 0.74 eV at 300 K. The two states' parabolas cross 0.24 eV up, which is the classical barrier to capture without light. Any error in HSE06's gap passes into these energies. Stiff modes rule the phonons' mean energy, so the Huang–Rhys factor is a lower bound. This isn't the light of a transition within Ni's own d or f shells, which wasn't calculated. This hybrid's light, as it's calculated here, wasn't checked against measurement.", "Where Ni has a partly filled d or f shell, its levels are less sure, since its starting structures and spins come from semilocal functionals, and a hybrid too can misplace such a shell. The search stops at a charge of −1, though the defect may have room for more electrons. So a level may be missing where the Fermi level is high. Runs beyond it were made, but some didn't settle or moved atoms too far out for this cell.", "HSE06 often makes so wide a gap too narrow, by a few tenths of an eV or, in the widest, by over 2 eV, so levels may lie further from one edge or both than is given, and one just inside the true gap may be missed."], "on DD-RSH-CAM": ["Our DFT code then relaxed the perfect cell and six of the defect's structures in DD-RSH-CAM, on the same lattice. The perfect cell's atoms moved by up to 0.04 Å, which gained 0.55 eV, and the defect's structures were given the same moves beforehand. The valence-band top and the gap of 4.78 eV are DD-RSH-CAM's by our DFT code for the crystal's own cell, whose atoms were relaxed likewise, but on a k-mesh and with its symmetry kept. That widened the gap by 0.08 eV. DD-RSH-CAM's share of exact exchange falls from 100% at short range to 24% at long range, which is the inverse of the crystal's electronic permittivity, and is half way between at 0.3 Å.", "At each structure's end our DFT code searched for a lower electronic state, with the net spin free. The atoms were held in that search, so it can miss a state that is lower only once they have moved. At a charge of +2 the state that counts is that search's, with opposed moments and no net spin, and lies 0.86 eV below the state with no net spin from which the search began, which is part of its gain on relaxing. At a charge of +1 the state that counts is that search's, with three unpaired electrons, and lies 0.54 eV below the state with one unpaired electron from which the search began, which is part of its gain on relaxing.", "At a charge of +2 the defect was also relaxed from the structure and spin that it has in HSE06, which gave no clearly lower state that it holds tightly. At a charge of +1 the defect was also relaxed from the structure and spin that it has in HSE06, which gave no clearly lower state that it holds tightly.", "With r²SCAN, VASP also relaxed the states that are stable or nearly so in a larger supercell, of 280 atoms whose images lie 16.2 Å apart, and corrected them likewise. That changed their energies by −0.02 eV at +2, −0.01 eV at +1 and 0.00 eV at 0. DD-RSH-CAM wasn't run in that cell, and its energies at those charges are given the same changes. Any other charge takes the change of the nearest one that was repeated.", "As the Fermi level rises through the gap, the defect's charge goes from +2 to +1, then 0. (+2/+1) lies 0.58 eV above the valence-band top and 4.20 eV below the conduction-band bottom. (+1/0) lies 1.58 eV above the valence-band top and 3.20 eV below the conduction-band bottom. No negative state was found to be stable in the gap.", "Counting from the valence-band top, the study from r²SCAN's energies, in HSE06's gap of 3.3 eV, has (+2/+1) at 0.97 eV; (+1/0) at 1.45 eV. That puts (+2/+1) 2.30 eV and (+1/0) 1.82 eV below HSE06's conduction-band bottom.", "At a charge of 0, with two unpaired electrons and 91% of the atoms' spin on one Ni, it has 6 O at 2.07 to 2.14 Å, where Zn had 6 O at 2.05 to 2.21 Å. At a charge of +1, with three unpaired electrons and 80% of the atoms' spin on one Ni, it has 6 O at 1.96 to 2.07 Å, where Zn had 6 O at 2.05 to 2.21 Å. At a charge of +2, it has 6 O at 2.05 to 2.12 Å, where Zn had 6 O at 2.05 to 2.21 Å.", "The defect's own relaxation in DD-RSH-CAM gained 1.01 eV at +2, 0.57 eV at +1 and 0.02 eV at 0.", "At a charge of +1 the defect can capture an electron from the conduction-band bottom, which frees 3.20 eV. The atoms then move, by 1.4 amu^½ Å in mass-weighted distance, and give 1.01 eV to phonons, so the emission peaks at 2.19 eV. Of that relaxation, 0.31 eV is the correction for the cell's size, mostly for the ions' polarisation beyond it. The motion and its forces are only those within the cell. By the forces that set off that motion, the phonons' mean energy is 70 meV, and so the Huang–Rhys factor is 14. That makes the band 0.63 eV wide at half its height in the cold, and 0.67 eV at 300 K. The two states' parabolas cross 1.2 eV up, which is the classical barrier to capture without light. Any error in DD-RSH-CAM's gap passes into these energies. Stiff modes rule the phonons' mean energy, so the Huang–Rhys factor is a lower bound. This isn't the light of a transition within Ni's own d or f shells, which wasn't calculated. This hybrid's light, as it's calculated here, wasn't checked against measurement.", "Where Ni has a partly filled d or f shell, its levels are less sure, since its starting structures and spins come from semilocal functionals, and a hybrid too can misplace such a shell. The search stops at a charge of −1, though the defect may have room for more electrons. So a level may be missing where the Fermi level is high. Runs beyond it were made, but some didn't settle or moved atoms too far out for this cell.", "In our tests on oxides of Zn, Cd or main-group metals, DD-RSH-CAM's gap was usually wider than the measured one, in nine of them by 0.7 eV on average. So this gap may be too wide, and levels may lie nearer one edge or both than is given.", "The search can miss holes that are trapped on separate anions, and the hybrid was given a further start for them only where its notes say so, on one choice of atoms. So a state with several holes may lie lower than any here, by some tenths of an eV or more, which would move or add levels on the valence band's side."]}, "run_times": ["HSE06 single point, with a search for lower states, in our DFT code (112 atoms): 18 s on one H100.", "HSE06 relaxation, with a search for lower states, in our DFT code (112 atoms): 21 s on one H200.", "HSE06 band edges of the host in our DFT code (28 atoms): 30 s on 16 vCPUs (AMD EPYC).", "HSE06 relaxation of the host's own cell in our DFT code (28 atoms): 87 s on 8 vCPUs (AMD EPYC).", "HSE06 band edges of the host in our DFT code (28 atoms): 61 s on 8 vCPUs (AMD EPYC).", "HSE06 relaxation, with a search for lower states, in our DFT code, 6 runs (112 atoms): 834 to 3,548 s each on 16 vCPUs (AMD EPYC, Intel Xeon).", "DD-RSH-CAM single point, with a search for lower states, in our DFT code, 2 runs (112 atoms): 419 to 1,187 s each on 16 vCPUs (AMD EPYC, Intel Xeon).", "DD-RSH-CAM relaxation, with a search for lower states, in our DFT code, 7 runs (112 atoms): 544 to 8,991 s each on 16 vCPUs (AMD EPYC).", "DD-RSH-CAM band edges of the host in our DFT code (28 atoms): 41 s on 16 vCPUs (AMD EPYC).", "DD-RSH-CAM relaxation of the host's own cell in our DFT code (28 atoms): 169 s on 8 vCPUs (Intel Xeon).", "DD-RSH-CAM band edges of the host in our DFT code (28 atoms): 123 s on 8 vCPUs (AMD EPYC).", "HSE06 single point, with a search for lower states, in our DFT code (112 atoms): 902 s on 16 vCPUs (Intel Xeon).", "HSE06 single point of a reference in our DFT code, 2 runs (1 to 2 atoms): 28 to 104 s each on 8 vCPUs (AMD EPYC).", "r²SCAN single point, with a search for lower states, in our DFT code, 4 runs (112 atoms): 63 to 88 s each on 16 vCPUs (AMD EPYC, Intel Xeon).", "r²SCAN single point of a reference in our DFT code, 2 runs (1 to 2 atoms): 5 to 6 s each on 8 vCPUs (AMD EPYC).", "G₀W₀ of the host in our DFT code (28 atoms): 31 s on 16 vCPUs (AMD EPYC).", "G₀W₀ of a doped supercell in our DFT code (112 atoms): 116 s on 16 vCPUs (AMD EPYC)."]}